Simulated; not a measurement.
{"formula": "HfTa2Ru3", "space_group": "P4/mmm", "property": "Bader charges", "method": {"name": "r²SCAN, with Bader's analysis of the density", "program": "our DFT code", "known_error": "In our tests on over 100 crystals, our DFT code's and VASP's mean charges of an element differed by 0.01 e in the median, and by about 0.3 e at most, in perchlorates, where our DFT code's match a calculation with all the electrons."}, "notes": ["Sites are numbered by element in the order of the structure's list, and are given only where an element's atoms differ by 0.05 e or more.", "A Bader charge is not an oxidation state: in a salt it's usually smaller, and in an alloy it also counts how the atoms share the space.", "Our own script averages the atoms' charges, and gives any maximum of the density on a bond between two like atoms of a non-metal or metalloid to those atoms.", "Electrons between the atoms, as in an electride, count as an atom's unless the density has a maximum there.", "The values leave out spin–orbit coupling.", "The remaining notes are on the crystal's structure and ground state.", "The magnetic orders were compared without spin–orbit coupling, which is strong on Ru, and can change which is lowest.", "r²SCAN can give a metal moments that are too large, or that the real one lacks, and can choose the wrong order."], "caution": "The crystal's structure or ground state is in some doubt; see the notes after the results.", "values": {"mean_charges_e": {"Hf": 1.55, "Ta": 1.2, "Ru": -1.32}, "charges_of_unlike_sites_e": {"Ru1": -1.2, "Ru2": -1.38}, "mean_basin_volumes_Å3": {"Hf": 12.7, "Ta": 13.6, "Ru": 18.9}}, "structure": {"cell": {"a": 3.172, "c": 9.608}, "sites": [["Hf", "1a", 0, 0, 0], ["Ta", "2g", 0, 0, 0.3362], ["Ru", "1d", 0.5, 0.5, 0.5], ["Ru", "2h", 0.5, 0.5, 0.1733]], "relaxed_in": "r²SCAN", "starting_structure": "a calculated one from the Alexandria database"}, "ground_state": {"method": "r²SCAN", "program": "our DFT code", "energy_above_hull_meV_per_atom": 67, "magnetic_order": "ferromagnetic", "kind_of_order_is_decided_in_this_method": false}, "notes_on_the_results": {"notes": ["The remaining notes are on the crystal's structure and ground state.", "The magnetic order is undecided, since the lowest states are too close to rank with confidence."]}, "run_times": {"this_property": ["Our DFT code, r²SCAN single point with Bader charges (6 atoms, 1,024 k-points, spin-polarised): 59 s on 4 vCPUs (Intel Xeon)."]}}